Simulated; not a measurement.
{"formula": "TlMgNpCl6", "space_group": "P-31c", "property": "magnetic ground state among collinear orders", "method": {"name": "r²SCAN+rVV10", "program": "dft", "known_error": "On compounds of Ce, Yb and the actinides in our tests, it told rightly whether a magnet has a net moment or is an antiferromagnet in 29 of 41, and gave moments to 30 of 43 that have no magnetic order."}, "notes": ["The moments are spins alone, and a site's is that within a sphere whose radius is about 0.4 of its atom's shortest bond.", "The values with spin–orbit coupling rest on a further run, with no atom moved and the spins started along c. All the others leave it out. A small change in an actinide's spin doesn't show that the coupling matters little.", "A partly filled 5f shell has several states in r²SCAN, and a calculation can end in one that is up to 0.1 eV per atom above the lowest, with another gap and another ranking of the magnetic orders.", "The moments on neptunium are the spins alone, without the orbital moment, which opposes the spin and is usually as large or larger. The real moments on neptunium, and their order, may be quite different, or they may vanish.", "r²SCAN puts the filled 5f levels of neptunium too high and the empty ones too low, so the real gap may be much wider than r²SCAN's, as it was by 1.5 to 2 eV in our tests of three dioxides.", "With spin–orbit coupling a gap in r²SCAN+rVV10 is usually too narrow, so it needn't be nearer the real one than the gap without.", "The nearest spins form triangles, whose three spins can't all be opposed. So a non-collinear order, which this search leaves out, may be lower."], "caution": "Some of these results are doubtful; see the notes after them.", "values": {"magnetic_order": "antiferromagnetic", "kind_of_order_is_decided_in_this_method": true, "net_moment_μB_per_formula_unit": 0.0, "site_moments_μB": {"Np": [3.68, -3.68]}, "with_spin_orbit": {"sizes_of_spin_moments_μB": {"Np": 3.55}}, "without_it_on_the_same_k_points": {"sizes_of_spin_moments_μB": {"Np": 3.68}}, "list_of_orders": [{"order": "the ground state's order (spins opposed in 2/3 of the Np–Np pairs at 6.94 Å and 1/3 at 7.64 Å)", "energy_meV_per_magnetic_atom": -0.2}, {"order": "spins opposed in 2/3 of the Np–Np pairs at 6.94 Å and half at 7.64 Å", "energy_meV_per_magnetic_atom": -0.1}, {"order": "spins opposed in 2/3 of the Np–Np pairs at 6.94 Å and 2/3 at 7.64 Å", "energy_meV_per_magnetic_atom": -0.1}, {"order": "parallel spins", "energy_meV_per_magnetic_atom": 0}]}, "structure": {"cell": {"a": 6.934, "c": 13.011}, "sites": [["Tl", "2b", 0, 0, 0], ["Mg", "2c", "1/3", "2/3", 0.25], ["Np", "2d", "2/3", "1/3", 0.25], ["Cl", "12i", 0.0263, 0.3867, 0.1379]], "relaxed_in": "r²SCAN+rVV10", "starting_structure": "a calculated one from the Alexandria database"}, "ground_state": {"method": "r²SCAN+rVV10", "program": "dft", "energy_above_hull_meV_per_atom": 87}, "notes_on_the_results": {"notes": ["By their coarse meshes of k-points, the list's energies can be several meV off.", "The lowest orders that were compared lie within 1 meV per magnetic atom of each other, so in this method the crystal would order only below about 10 K, if at all, unless other pairs of spins couple more strongly.", "Spins are opposed in 2/3 of the Np–Np pairs at 6.93 Å and in 1/3 at 7.64 Å. The spins form (100) layers 2.0 to 4.0 Å apart, two up and two down. With its spins parallel, the net moment is 4.00 μB per formula unit, which counts the spin outside the spheres too.", "This is the lowest state found from six collinear starts. The list's distances and energies, per Np, are from rougher runs with fewer k-points, on the structure relaxed from parallel spins. With the two compared states relaxed and with the full k-points, this state lies 0.6 meV per Np below parallel spins. The list leaves out further states, from 0.0 up.", "In its magnetic order, a distortion shifts atoms by up to 0.01 Å, which is averaged out in the structure that is given.", "The ground state's band edges weren't searched for again with spin–orbit coupling, so its gap with that may be too wide."]}}